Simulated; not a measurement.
{"material": "6 layers of MoS₂, stacked as AbA BcB CaC BcB AbA BcB", "series": ["6 layers of MoS₂: the stacking changes"], "method": "Plane-wave PAW DFT in VASP, with static nuclei and a dipole correction, for a free-standing stack. It's relaxed in r²SCAN+rVV10 at 380 eV and 12×12 k-points, and again in each of rev-vdW-DF2, optB86b-vdW and LDA, on that method's own lattice. The lattice is the lone layer's. HSE06-D3(BJ) gives single points on the r²SCAN+rVV10 structures, at 350 eV and 6×6 k-points. Levels are generalised Kohn–Sham ones, on the mesh and the lines of symmetry, or for HSE06 on its mesh and at the main method's edges and valleys. Spin–orbit coupling is left out unless it's named, and starts with spin were tried in r²SCAN+rVV10. Each layer's type of structure is assumed, and it may never have been made in that form. The stacking is chosen, and keeps its threefold symmetry. It needn't be the lowest. The FFT grids are set by hand, so that compared runs share them, and VASP warns wherever one is under its accurate size.", "definitions": "A stacking's letters are its planes' sites from the bottom, with capitals for the anions and a space between layers. Two layers are parallel if the sites run the same way from the first plane of each to its second. The binding energy is against the layers alone on the same lattice, per area of one interface, and a spacing is between the facing planes of atoms. The potential's step is the electrostatic potential in the vacuum above less that below, and so is positive where the dipole points up. An electron's vacuum level is that much higher below than above. The polarisation is the dipole per area, which is ε₀ times the step. The moved electrons are those that cross the middle of a gap as the layers are put together.", "known_errors": ["Against measurements, r²SCAN+rVV10's mean absolute error, as a share of their mean, is 16% for the steps of BN's and four dichalcogenides' parallel stacks of 2 to 6 layers (chiefly Wang et al., arXiv:2108.07659, and Cao et al., arXiv:2407.20303; 14 values, mostly too low; 18% in changes between like cases, with 13 of 16 the right way; mark met); 0.3% for hexagonal layers' lattice constants, against their bulk crystals' (11 values, mostly too high; 2.2% in changes between like cases, with 53 of 53 the right way; mark met); 1.6% for the distances between layers' middles, against their bulk crystals' (13 values, mostly too high; 3.4% in changes between like cases, with 67 of 67 the right way; mark met). The marks are our own, and were set beforehand.", "r²SCAN+rVV10's steps are 10% off measured ones in bilayers and 20% in thicker stacks, for BN and dichalcogenides. It puts MoS₂'s above those of WS₂, MoSe₂ and WSe₂, where the one study of all four puts it lowest.", "The LDA has no long-range dispersion. Its binding energies in an early sample of bilayers differ from r²SCAN+rVV10's by 34% (144 cases, mostly below, and 50% at worst).", "Band edges and gaps weren't checked against measurements. These methods' gaps, HSE06's included, are usually under a free layer's quasiparticle gap."], "layers": [{"layer": "MoS₂", "structure": "trigonal prismatic (H)", "r²SCAN+rVV10": {"own_lattice_constant_A": 3.171, "strain_percent": 0.0, "size_of_its_own_step_V": 0.0}}], "each_layer_against_the_one_below": ["parallel", "parallel", "parallel", "parallel", "parallel"], "lattice_constant_A": {"r²SCAN+rVV10": 3.171, "rev-vdW-DF2": 3.163, "optB86b-vdW": 3.161, "LDA": 3.12}, "binding_energy_meV_per_A2": {"r²SCAN+rVV10": 22.18, "LDA": 12.56}, "spacings_from_the_bottom_A": {"r²SCAN+rVV10": [3.103, 3.095, 3.094, 3.096, 3.105], "rev-vdW-DF2": [3.015, 3.014, 3.014, 3.015, 3.017], "optB86b-vdW": [3.037, 3.035, 3.035, 3.036, 3.039], "LDA": [2.889, 2.894, 2.895, 2.896, 2.892]}, "potential's_step_mV": {"r²SCAN+rVV10": -54.2, "rev-vdW-DF2": -63.2, "optB86b-vdW": -59.1, "LDA": -85.4, "HSE06-D3(BJ)": -49.4}, "methods_agree_on_its_sign": "yes", "polarisation_pC_per_m": {"r²SCAN+rVV10": -0.48, "rev-vdW-DF2": -0.56, "optB86b-vdW": -0.523, "LDA": -0.756, "HSE06-D3(BJ)": -0.437}, "rise_of_the_mean_potential_at_the_atoms_from_each_layer_to_the_next_mV": {"r²SCAN+rVV10": [-46.8, -54.5, 55.0, 54.8, -61.3], "rev-vdW-DF2": [-53.1, -61.6, 61.7, 62.2, -70.5], "rev-vdW-DF2 with spin–orbit coupling": [-53.1, -61.5, 61.6, 62.1, -70.4], "optB86b-vdW": [-50.2, -57.7, 57.8, 58.1, -65.3], "LDA": [-68.9, -80.9, 80.5, 81.6, -95.0], "HSE06": [-43.3, -50.2, 50.5, 50.4, -55.8]}, "electrons_moved_up_across_each_gap_1e12_per_cm2": {"r²SCAN+rVV10": [1.67, 1.77, -1.78, -1.78, 1.84]}, "gap_eV": {"r²SCAN+rVV10": 1.047, "rev-vdW-DF2": 0.905, "rev-vdW-DF2 with spin–orbit coupling": 0.875, "optB86b-vdW": 0.942, "LDA": 0.758, "HSE06": 1.46}, "valence_and_conduction_edges_against_the_vacuum_above_eV": {"r²SCAN+rVV10": [-5.489, -4.442], "rev-vdW-DF2": [-5.495, -4.59], "rev-vdW-DF2 with spin–orbit coupling": [-5.492, -4.616], "optB86b-vdW": [-5.471, -4.529], "LDA": [-5.377, -4.619], "HSE06": [-5.727, -4.268]}, "their_places": {"r²SCAN+rVV10": ["Γ, with 3%, 21%, 40%, 27%, 8% and 1% on the layers from the bottom", "K, with 0%, 0%, 0%, 0%, 100% and 0% on the layers from the bottom"], "rev-vdW-DF2 with spin–orbit coupling": ["Γ, with 3%, 21%, 41%, 26%, 7% and 1% on the layers from the bottom", "0.56 of the way from Γ to K, with 5%, 10%, 14%, 26%, 34% and 11% on the layers from the bottom"], "HSE06": ["Γ, with 3%, 20%, 39%, 27%, 9% and 1% on the layers from the bottom", "K, with 0%, 0%, 0%, 0%, 100% and 0% on the layers from the bottom"]}, "r²SCAN+rVV10_structure": {"cell_A": [[2.7463, -1.5856, 0.0], [2.7463, 1.5856, 0.0], [0.0, 0.0, 49.0]], "fractional_positions": {"S": "0.0000 0.0000 0.1511; 0.0000 0.0000 0.2147; 0.3333 0.3333 0.2780; 0.3333 0.3333 0.3416; 0.6667 0.6667 0.4048; 0.6667 0.6667 0.4684; 0.3333 0.3333 0.5316; 0.3333 0.3333 0.5952; 0.0000 0.0000 0.6584; 0.0000 0.0000 0.7220; 0.3333 0.3333 0.7853; 0.3333 0.3333 0.8490", "Mo": "0.3333 0.3333 0.1829; 0.6667 0.6667 0.3098; 0.0000 0.0000 0.4366; 0.6667 0.6667 0.5634; 0.3333 0.3333 0.6902; 0.6667 0.6667 0.8171"}}, "run_times": ["r²SCAN+rVV10 relaxation in VASP, 3 runs (3 atoms): 91 to 181 s each on 8 vCPUs (AMD EPYC).", "r²SCAN+rVV10 relaxation in VASP (18 atoms): 999 s on 16 vCPUs (AMD EPYC).", "r²SCAN+rVV10 single point and bands in VASP (18 atoms): 650 s on 32 vCPUs (AMD EPYC).", "rev-vdW-DF2 relaxation in VASP, 2 runs (3 atoms): 71 to 110 s each on 8 vCPUs (AMD EPYC).", "rev-vdW-DF2 relaxation in VASP (18 atoms): 693 s on 16 vCPUs (AMD EPYC).", "rev-vdW-DF2 single point and bands in VASP (18 atoms): 241 s on 32 vCPUs (Intel Xeon).", "rev-vdW-DF2 single point and bands with spin–orbit coupling in VASP (18 atoms): 2,004 s on 32 vCPUs (AMD EPYC).", "optB86b-vdW relaxation in VASP, 2 runs (3 atoms): 59 to 67 s each on 8 vCPUs (AMD EPYC).", "optB86b-vdW relaxation in VASP (18 atoms): 652 s on 16 vCPUs (AMD EPYC).", "optB86b-vdW single point and bands in VASP (18 atoms): 240 s on 32 vCPUs (AMD EPYC).", "LDA relaxation in VASP, 2 runs (3 atoms): 29 to 36 s each on 8 vCPUs (AMD EPYC, Intel Xeon).", "LDA relaxation in VASP (18 atoms): 679 s on 16 vCPUs (AMD EPYC).", "LDA single point and bands in VASP (18 atoms): 124 s on 32 vCPUs (AMD EPYC).", "r²SCAN+rVV10 single points with spin in VASP (18 atoms): 1,884 s on 16 vCPUs (AMD EPYC).", "r²SCAN+rVV10 single points of the layers, together and alone, in VASP (18 atoms): 1,125 s on 16 vCPUs (AMD EPYC).", "HSE06-D3(BJ) single point in VASP (18 atoms): 2,135 s on 32 vCPUs (AMD EPYC)."]}